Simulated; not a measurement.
{"material": "amorphous SiO₂/largely crystalline HfO₂ with an oxide layer of 75% Ga and 25% Be", "family": "dipole layers between amorphous silica and largely crystalline hafnia", "design": {"dopant": "Be", "codopant": "Ga", "share": 75}, "added_cations_1e14_per_cm2": {"Be": 1.81, "Ga": 5.44}, "method": "Learned potentials made this structure. NEP89 quenched the two films, and PET-MAD relaxed them, and then, with every mass set to 25 u, melted the middle of the stack at 5000 K, held it at 3200 K for 4.5 ps, cooled it to 1400 K in 9 ps and then to 100 K, and relaxed it. r²SCAN at 500 eV (PAW, Γ point, dipole correction) then relaxed it for up to 12 steps, towards 0.12 eV/Å. Atoms tagged 0 stayed where the potentials put them, and those tagged 2 moved as one body. The undoped stacks' and crystalline oxides' values were calculated beforehand in the DFT code, with the same PAW files. A threshold shift is the vacuum step of a blank, which is the same stack with a layer of HfO₂, less this stack's.", "check_against_measurements": "This method missed its check: for six elements, differences between mean shifts were 0.32 V off, where 0.25 was allowed and predicting no change gives 0.44. That supports a large change's direction, and not its size. The other quantities are unchecked. No measured shift was compared for Be. No measured shift was compared for Ga.", "limits": "There is no silicon channel, gate metal or fixed charge, and the layer was put at the interface by hand. The potentials have no explicit long-range electrostatics. PET-MAD's energies favour large dipoles more than r²SCAN's do, so it probably exaggerates differences between layers. The slab's free faces can set its gap. The melt's height is fixed by an assumed volume for each oxide, which the added thickness mostly repeats.", "note": "This is one small glass. Its step scatters from glass to glass by 0.6 to 1.2 V, depending on the layer, so only the mean of many is a prediction. A state's shares are as the DFT code divides it among the atoms, and another division would give other shares.", "zero_of_the_shifts": "The blank only adds HfO₂ to HfO₂, which should shift nothing, yet its vacuum step lies 0.26 ± 0.05 V from that of the stack with no layer, for an unknown cause. So the zero of these shifts is unsure by about that much, and those from the blank were mostly more negative than the measured ones.", "threshold_shift_of_all_cells_V": {"mean": 0.163, "standard_error": 0.08, "cells": 128, "mean_from_the_stack_with_no_layer": 0.428}, "r2SCAN": {"vacuum_step_hafnia_less_silica_eV": -1.242, "slab_gap_eV": 3.902, "highest_filled_state_shares": {"O": 0.94, "Si": 0.0, "Hf": 0.06, "Ga": 0.01, "Be": 0.0}, "lowest_empty_state_shares": {"O": 0.56, "Si": 0.04, "Hf": 0.12, "Ga": 0.27, "Be": 0.02}, "threshold_shift_V": -0.454, "largest_force_left_eV_per_angstrom": 0.564, "dopants": {"Be": {"effective_coordination_number": 2.89, "oxygen_bond_angstrom": 1.557, "share_of_its_oxygens_on_Si": 0.33, "share_of_its_oxygens_on_Hf": 0.67}, "Ga": {"effective_coordination_number": 3.97, "oxygen_bond_angstrom": 1.87, "share_of_its_oxygens_on_Si": 0.28, "share_of_its_oxygens_on_Hf": 0.56}}, "Si_O_Si_bridges": 45, "oxygens_on_one_Si": 6, "O_O_bonds": 0}, "structure_from_the_learned_potentials": {"cell_angstrom": [10.5, 10.5, 28.0], "elements": "O O O O O Si Si O O O O O O O Si O O Si O O O Si Si Si Si O O Si O O O Si O Si O O O O O O O Si O O O Si O Si O O Si Si O O Si O Si O O Si Si O O O Si O Si O O Si O Si O O O O Hf Hf O Hf Hf O O O O O O O O Hf O O Hf Hf O Hf O Hf Hf O O O Hf O Hf Hf O Hf O Hf O O O O Hf O Hf Hf O Hf O Hf O Hf O O O O O O O O O O O O O O O Hf Hf Hf O O Ga O Be O Ga O O O O O Ga Ga Ga O Ga Be O O O", "tags": "0001000011000001111000010111010011111001001001101011111011010011100111102112122122111112222121222111112112221121221212221112111222121122212121121111111111111111111", "positions_angstrom": [[8.595, 2.858, 5.05], [7.49, 2.323, 7.36], [4.572, 2.184, 7.644], [4.45, 6.348, 11.95], [8.938, 7.068, 8.301], [7.246, 3.088, 5.951], [4.482, 1.883, 6.055], [7.182, 4.684, 6.233], [7.8, 2.999, 11.471], [4.223, 0.182, 9.507], [0.291, 10.341, 7.714], [3.583, 8.041, 5.598], [9.866, 8.601, 6.008], [5.073, 6.066, 6.162], [10.054, 2.414, 5.652], [9.967, 4.591, 11.588], [4.463, 8.025, 14.066], [4.428, 1.788, 9.207], [3.299, 1.234, 12.044], [5.875, 2.416, 5.371], [7.478, 7.368, 6.199], [3.532, 6.531, 6.202], [8.811, 2.454, 8.282], [5.309, 7.397, 12.854], [6.568, 6.095, 6.736], [8.879, 3.746, 9.224], [3.101, 2.52, 9.821], [4.211, 2.351, 12.793], [2.935, 6.519, 7.722], [3.468, 5.133, 9.803], [10.207, 0.818, 5.314], [3.209, 9.513, 6.185], [3.984, 3.814, 12.145], [0.701, 8.687, 10.929], [1.737, 0.439, 9.953], [1.021, 2.443, 11.688], [8.987, 1.146, 9.196], [2.65, 5.409, 5.388], [6.499, 6.269, 8.357], [5.755, 2.29, 9.996], [4.184, 0.282, 5.81], [2.167, 3.931, 5.929], [0.92, 5.458, 9.413], [8.343, 9.506, 7.827], [10.048, 2.59, 7.262], [7.681, 6.826, 9.364], [5.765, 1.939, 12.66], [9.527, 10.202, 8.724], [7.887, 5.679, 10.512], [0.786, 3.398, 5.226], [3.507, 5.178, 11.427], [2.201, 1.675, 10.911], [10.03, 9.389, 10.022], [2.142, 8.545, 10.074], [0.616, 5.703, 10.98], [2.064, 4.099, 7.563], [2.815, 9.832, 9.304], [6.747, 6.738, 13.316], [1.741, 9.798, 5.59], [8.549, 4.221, 10.715], [8.673, 8.107, 7.032], [3.147, 9.31, 7.788], [1.93, 5.391, 11.866], [5.598, 8.685, 11.888], [7.05, 9.2, 11.403], [3.262, 2.797, 5.524], [2.335, 5.307, 8.634], [7.392, 8.221, 10.129], [7.059, 0.295, 11.026], [6.634, 1.829, 11.287], [8.067, 9.092, 12.639], [0.245, 10.005, 6.124], [3.913, 2.721, 22.884], [5.038, 2.664, 19.323], [7.774, 5.889, 18.5], [1.472, 2.72, 22.944], [9.07, 1.052, 18.754], [2.621, 4.47, 22.519], [9.121, 7.969, 20.93], [8.108, 8.537, 14.495], [0.033, 6.219, 21.42], [9.162, 9.724, 22.88], [5.058, 6.33, 19.256], [2.555, 2.622, 18.834], [7.255, 2.924, 15.98], [5.026, 9.698, 19.244], [10.172, 1.387, 17.058], [9.161, 2.724, 22.882], [6.72, 2.722, 22.937], [2.62, 0.969, 22.518], [6.401, 0.972, 21.119], [6.787, 9.621, 15.471], [7.867, 4.471, 22.511], [3.676, 4.618, 18.756], [1.472, 9.718, 22.943], [0.034, 2.721, 21.414], [9.124, 0.978, 20.926], [1.078, 2.965, 17.536], [3.648, 0.862, 18.882], [7.852, 2.911, 18.787], [9.706, 9.761, 14.932], [7.173, 8.258, 18.051], [2.62, 7.968, 22.52], [7.324, 0.622, 17.918], [0.021, 6.17, 15.431], [5.283, 6.222, 21.41], [6.397, 4.472, 21.12], [7.868, 7.97, 22.512], [9.846, 7.291, 16.912], [6.237, 2.558, 17.615], [3.873, 0.972, 20.932], [1.708, 7.5, 15.168], [6.721, 6.222, 22.936], [3.914, 9.724, 22.89], [9.087, 7.779, 18.656], [3.872, 7.976, 20.933], [3.507, 8.0, 18.88], [7.87, 0.972, 22.51], [1.149, 0.97, 21.128], [0.036, 9.719, 21.413], [10.217, 6.182, 19.353], [9.102, 4.519, 18.856], [2.509, 9.749, 18.638], [5.283, 2.721, 21.411], [7.191, 6.755, 15.726], [9.874, 2.374, 14.315], [10.359, 2.75, 19.267], [1.147, 4.472, 21.133], [1.474, 6.219, 22.95], [3.916, 6.222, 22.886], [9.783, 9.68, 19.118], [6.722, 9.722, 22.938], [1.905, 2.261, 15.903], [2.562, 6.302, 18.896], [9.118, 4.477, 20.927], [3.87, 4.475, 20.93], [9.162, 6.221, 22.891], [1.132, 4.526, 14.385], [1.149, 7.966, 21.131], [6.041, 9.732, 17.25], [5.282, 9.722, 21.414], [6.181, 6.402, 17.423], [5.304, 4.487, 17.449], [6.399, 7.972, 21.121], [0.009, 0.857, 15.3], [1.64, 0.108, 14.724], [2.574, 1.314, 14.906], [2.345, 4.505, 17.081], [0.798, 8.903, 14.148], [4.816, 0.994, 17.205], [8.794, 5.078, 14.546], [9.961, 4.255, 16.917], [0.964, 9.291, 12.376], [9.861, 7.407, 14.106], [8.831, 3.485, 15.435], [2.793, 4.041, 15.252], [3.534, 7.13, 15.3], [0.081, 7.18, 11.147], [0.389, 3.425, 13.086], [7.441, 5.92, 14.445], [3.631, 2.383, 14.317], [4.529, 7.84, 17.008], [3.966, 5.393, 15.034]]}, "structure_after_r2SCAN": {"cell_angstrom": [10.5, 10.5, 28.0], "elements": "O O O O O Si Si O O O O O O O Si O O Si O O O Si Si Si Si O O Si O O O Si O Si O O O O O O O Si O O O Si O Si O O Si Si O O Si O Si O O Si Si O O O Si O Si O O Si O Si O O O O Hf Hf O Hf Hf O O O O O O O O Hf O O Hf Hf O Hf O Hf Hf O O O Hf O Hf Hf O Hf O Hf O O O O Hf O Hf Hf O Hf O Hf O Hf O O O O O O O O O O O O O O O Hf Hf Hf O O Ga O Be O Ga O O O O O Ga Ga Ga O Ga Be O O O", "tags": "0001000011000001111000010111010011111001001001101011111011010011100111102112122122111112222121222111112112221121221212221112111222121122212121121111111111111111111", "positions_angstrom": [[8.595, 2.858, 5.05], [7.49, 2.323, 7.36], [4.572, 2.184, 7.644], [4.564, 6.325, 11.85], [8.938, 7.068, 8.301], [7.246, 3.088, 5.951], [4.482, 1.883, 6.055], [7.182, 4.684, 6.233], [7.72, 3.066, 11.442], [4.196, 0.206, 9.517], [0.291, 10.341, 7.714], [3.583, 8.041, 5.598], [9.866, 8.601, 6.008], [5.073, 6.066, 6.162], [10.054, 2.414, 5.652], [9.946, 4.577, 11.518], [4.249, 7.983, 13.914], [4.358, 1.817, 9.2], [3.224, 1.253, 12.018], [5.875, 2.416, 5.371], [7.478, 7.368, 6.199], [3.532, 6.531, 6.202], [8.811, 2.454, 8.282], [5.263, 7.476, 12.78], [6.568, 6.095, 6.736], [8.822, 3.77, 9.196], [2.997, 2.515, 9.772], [4.115, 2.36, 12.796], [2.935, 6.519, 7.722], [3.472, 5.11, 9.789], [10.207, 0.818, 5.314], [3.209, 9.513, 6.185], [3.887, 3.829, 12.167], [0.682, 8.637, 10.861], [1.704, 0.393, 9.934], [0.922, 2.398, 11.604], [9.004, 1.152, 9.202], [2.65, 5.409, 5.388], [6.499, 6.269, 8.357], [5.623, 2.435, 10.01], [4.184, 0.282, 5.81], [2.167, 3.931, 5.929], [0.92, 5.431, 9.403], [8.343, 9.506, 7.827], [10.048, 2.59, 7.262], [7.661, 6.862, 9.346], [5.683, 1.981, 12.652], [9.527, 10.202, 8.724], [7.874, 5.739, 10.514], [0.786, 3.398, 5.226], [3.51, 5.208, 11.407], [2.129, 1.656, 10.867], [10.007, 9.367, 9.999], [2.131, 8.506, 10.023], [0.61, 5.695, 10.962], [2.064, 4.099, 7.563], [2.808, 9.82, 9.298], [6.764, 6.937, 13.27], [1.741, 9.798, 5.59], [8.504, 4.267, 10.679], [8.673, 8.107, 7.032], [3.147, 9.31, 7.788], [1.951, 5.517, 11.843], [5.554, 8.797, 11.868], [6.959, 9.311, 11.256], [3.262, 2.797, 5.524], [2.335, 5.307, 8.634], [7.268, 8.271, 10.031], [6.9, 0.398, 10.876], [6.526, 1.921, 11.255], [8.113, 9.28, 12.367], [0.245, 10.005, 6.124], [3.511, 2.374, 22.628], [4.687, 2.267, 19.061], [7.387, 5.582, 18.366], [1.069, 2.373, 22.688], [8.719, 0.728, 18.493], [2.218, 4.122, 22.262], [8.719, 7.622, 20.674], [8.14, 8.526, 14.128], [-0.37, 5.872, 21.164], [8.759, 9.377, 22.624], [4.643, 5.962, 19.036], [2.195, 2.266, 18.547], [6.97, 2.612, 15.742], [4.669, 9.369, 18.988], [9.866, 1.094, 16.846], [8.759, 2.377, 22.626], [6.317, 2.374, 22.681], [2.218, 0.622, 22.262], [5.998, 0.625, 20.863], [6.661, 9.188, 15.268], [7.464, 4.124, 22.255], [3.325, 4.277, 18.523], [1.069, 9.371, 22.687], [-0.368, 2.374, 21.158], [8.721, 0.631, 20.67], [0.71, 2.693, 17.299], [3.316, 0.51, 18.606], [7.49, 2.573, 18.517], [9.735, 9.612, 14.704], [6.809, 7.909, 17.795], [2.218, 7.621, 22.264], [6.976, 0.28, 17.66], [-0.244, 5.956, 15.21], [4.88, 5.875, 21.154], [5.994, 4.125, 20.864], [7.465, 7.623, 22.256], [9.467, 7.041, 16.651], [5.894, 2.205, 17.337], [3.471, 0.625, 20.676], [1.494, 7.289, 15.012], [6.318, 5.875, 22.679], [3.511, 9.377, 22.633], [8.704, 7.448, 18.423], [3.47, 7.628, 20.677], [3.137, 7.676, 18.632], [7.468, 0.625, 22.253], [0.746, 0.623, 20.872], [-0.366, 9.372, 21.157], [9.855, 5.844, 19.09], [8.717, 4.199, 18.611], [2.15, 9.412, 18.372], [4.88, 2.374, 21.155], [6.744, 5.944, 15.594], [9.623, 2.168, 14.089], [9.997, 2.448, 19.022], [0.744, 4.125, 20.876], [1.071, 5.872, 22.694], [3.514, 5.875, 22.63], [9.405, 9.349, 18.882], [6.319, 9.375, 22.682], [1.444, 1.997, 15.595], [2.196, 5.98, 18.579], [8.716, 4.13, 20.671], [3.467, 4.128, 20.674], [8.759, 5.874, 22.635], [0.947, 4.397, 14.204], [0.746, 7.619, 20.875], [5.73, 9.373, 16.961], [4.88, 9.375, 21.158], [5.812, 6.024, 17.224], [4.924, 4.101, 17.239], [5.996, 7.625, 20.865], [-0.008, 0.727, 15.098], [1.738, -0.156, 14.652], [2.485, 1.152, 14.837], [2.062, 4.17, 16.814], [0.864, 8.789, 14.052], [4.465, 0.635, 16.892], [8.609, 4.829, 14.22], [9.619, 4.005, 16.672], [0.967, 9.21, 12.306], [9.62, 7.163, 13.871], [8.503, 3.264, 15.175], [2.605, 3.97, 15.043], [3.338, 7.006, 15.109], [0.013, 7.155, 11.062], [0.143, 3.273, 12.983], [7.303, 5.752, 14.218], [3.497, 2.34, 14.321], [4.231, 7.586, 16.784], [3.788, 5.291, 14.862]]}, "run_times": ["melt and quench of 2 cells with the learned potential PET-MAD, 64 runs (163 atoms): 2,956 to 6,486 s each on 4 vCPUs (AMD EPYC).", "r²SCAN relaxation, 128 runs (163 atoms): 114 to 1,093 s each on 16 vCPUs (AMD EPYC, Intel Xeon).", "HSE06 single point, 4 runs (163 atoms): 380 to 1,127 s each on 16 vCPUs (AMD EPYC, Intel Xeon)."]}